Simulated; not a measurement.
{"formula": "CaIrO3", "space_group": "Cmcm", "property": "the elastic constants, and the bulk, shear and Young's moduli, in a hybrid", "method": {"name": "small strains in a hybrid, starting from the crystal as relaxed in PBE0", "program": "dft", "run_in": "PBE0", "in_general": "The crystal is strained slightly along each independent direction, in the hybrid that relaxed it and its own magnetic order. Each cell's atoms are relaxed on a coarse k-mesh, and r²SCAN's change of stress on a fine one corrects for that, except in a magnetic or correlated insulator, or where a strain nearly closes r²SCAN's gap. The moduli are Hill's means at 0 K. The DFT code relaxes the crystal and each strained cell's atoms, and gives the stresses. Our own scripts combine them and fit the constants."}, "caution": "Some of these results are doubtful; see the notes after them.", "values": {"bulk_modulus_in_GPa": null, "shear_modulus_in_GPa": null, "Young's_modulus_in_GPa": null}, "structure": {"cell": {"a": 3.161, "b": 9.848, "c": 7.232}, "sites": [["Ca", "4c", 0, 0.2488, 0.25], ["Ir", "4a", 0, 0, 0], ["O", "4c", 0, 0.9221, 0.25], ["O", "8f", 0, 0.3757, 0.5489]], "relaxed_in": "PBE0", "starting_structure": "a measured one from the Crystallography Open Database"}, "notes_on_the_results": {"notes": ["There are no reliable elastic constants in PBE0. A strained cell lies 0.6 meV per atom lower than it would if its stress were linear in the strain, so the stresses give no reliable elastic constants. That can happen where a strain lets an open shell's orbitals or spins settle into another state, or where the crystal is near an instability.", "A linear fit to the stresses all the same gives, in GPa, C₁₁ = 436, C₁₂ = 101, C₁₃ = 71.5, C₂₂ = 245, C₂₃ = 126, C₃₃ = 372, C₄₄ = 69.3, C₅₅ = 55.4, C₆₆ = −3.7 (atoms relaxed under strains of about 1%, x along a and y in the plane of a and b, averaged over magnetic domains). By those the crystal would be mechanically unstable. These numbers may be far off, and don't count as results."]}, "run_times": {"this_calculation": ["PBE0 relaxation in a fixed cell for the elastic constants, 9 runs (20 atoms, 60 k-points, spin-polarised): from 1.8 min (4 steps) to 4.6 min (10 steps) on 16 vCPUs, summing to 26 min."]}}